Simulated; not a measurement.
{"formula": "Ba2Nb6O15(TeO3)2", "space_group": "C2/m", "property": "surface energy and band edges", "of": {"face": "(1 1 1)", "termination": "O, with O at 0.64 Å, Te at 1.00 Å, O at 1.37 Å, Ba at 1.66 Å and O at 2.07 Å beneath it as cut"}, "method": {"name": "r²SCAN on a slab, with HSE06 for the band edges that are marked so", "program": "dft", "known_error": "In our tests on ten faces, ionisation energies were on average 0.4 eV off in HSE06 and 0.8 in r²SCAN, and up to 1.1 and 1.7 too low (MgO), and seven faces' affinities 0.3 and 0.4 eV off on average, and up to 0.9 and 1.2; the surface energy is untested."}, "notes": ["The band edges are the crystal's own, and leave out the face's states in the gap.", "The cut isn't flat, but goes round some atoms.", "The cut breaks 6.1 Ba–O (2.81 to 2.99 Å) and 6.1 Nb–O (1.96 to 2.20 Å) bonds per nm², for the two new faces together.", "The slab is bare and stoichiometric. A learned potential (PET-OMat) chose its cut and starting positions, from which r²SCAN relaxed it, with its middle held. A reconstruction may have been missed.", "The values leave out spin–orbit coupling.", "The remaining notes are on the crystal's structure and ground state.", "The gap in r²SCAN is typically 20 to 30% too narrow, by our tests."], "values": {"surface_energy_J_per_m2": 0.66, "ionisation_energy_eV": 7.3, "electron_affinity_eV": 4.56, "ionisation_energy_hse06_eV": 8.06, "electron_affinity_hse06_eV": 4.37, "gap_at_face_eV": 2.54, "filled_surface_states_above_valence_top_eV": 0.21, "tensile_surface_stress_averaged_over_directions_N_per_m": 1.4, "outer_atoms_move_out_from_slab_middle_A": {"O": -0.21}}, "structure": {"cell": {"a": 16.757, "b": 5.705, "c": 9.645, "beta": 96.78}, "sites": [["Ba", "4i", 0.1393, 0, 0.5285], ["Nb", "4i", 0.0982, 0, 0.9155], ["Nb", "4i", 0.3234, 0, 0.8308], ["Nb", "4i", 0.4808, 0, 0.3369], ["Te", "4i", 0.2746, 0, 0.2493], ["O", "2a", 0, 0, 0], ["O", "4h", 0, 0.2788, 0.5], ["O", "4i", 0.2095, 0, 0.8496], ["O", "4i", 0.358, 0, 0.3975], ["O", "4i", 0.4183, 0, 0.7209], ["O", "8j", 0.0659, 0.2408, 0.7788], ["O", "8j", 0.145, 0.2489, 0.0535], ["O", "8j", 0.2183, 0.2407, 0.331]], "relaxed_in": "r²SCAN", "starting_structure": "a measured one from the Crystallography Open Database", "slab": {"atoms": 155, "thickness_A": 23.1, "surface_cell": {"a": 8.85, "b": 11.21, "gamma": 86.1}}}, "ground_state": {"method": "r²SCAN", "program": "dft", "energy_above_hull_meV_per_atom": 0, "magnetic_order": "none"}, "run_times": {"this_property": ["The learned potential PET-OMat, first guess at the structure, which DFT may not use (31 atoms): 11 s on 4 vCPUs (AMD EPYC).", "The learned potential PET-OMat, screening and relaxations of candidate slabs, 4 runs: from 7.0 min (at most 200 atoms, 1 face) to 26 min (at most 128 atoms, 15 faces) on 16 vCPUs (AMD EPYC), summing to 51 min.", "r²SCAN relaxation in a fixed cell, 8 runs (cell with vacuum): from 44 s (62 atoms, 6 k-points, 9 steps) to 4.2 min (186 atoms, 4 k-points, 9 steps) on 16 vCPUs, summing to 16 min.", "r²SCAN single point, 13 runs: from 12 s (62 atoms, 3 k-points, cell with vacuum) to 96 s (186 atoms, 4 k-points, cell with vacuum) on 16 vCPUs (AMD EPYC), summing to 9.3 min.", "r²SCAN single point, 3 runs (31 atoms): from 30 s (32 k-points) to 35 s (36 k-points) on 4 vCPUs (AMD EPYC), summing to 98 s.", "r²SCAN single point with band energies, 4 runs (cell with vacuum): from 1.8 min (93 atoms, 8 k-points, bands at 22 k-points) to 4.1 min (155 atoms, 6 k-points, bands at 17 k-points) on 16 vCPUs (AMD EPYC), summing to 12 min.", "r²SCAN single point with band energies, 2 runs (31 atoms, bands at 1 k-point): 17 s (16 k-points) and 26 s (30 k-points) on 4 vCPUs (AMD EPYC).", "HSE06 single point with band energies (31 atoms, 30 k-points, bands at 5 k-points): 46 s on 32 vCPUs (AMD EPYC).", "HSE06 single point, 4 runs (cell with vacuum): from 73 s (62 atoms, 3 k-points) to 3.8 min (124 atoms, 2 k-points) on 16 vCPUs (AMD EPYC), summing to 10 min.", "Together these used 27 vCPU-hours.", "These runs were for 4 cuts of its faces together."]}}